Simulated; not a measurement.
{"formula": "Ba(IO3)2·H2O", "space_group": "C2/c", "property": "the elastic constants, and the bulk, shear and Young's moduli", "method": {"name": "small strains, starting from the crystal as relaxed in MS2", "program": "VASP 6.6.1", "run_in": "MS2", "as_run": ["VASP strained the relaxed crystal, in MS2."], "in_general": "The cell is strained slightly along each independent direction, its atoms are relaxed, and the elastic constants are read from the stresses, in the ground state's own method and magnetic order. The moduli are Hill's means for a dense polycrystal at 0 K. They say how a perfect crystal gives at first, and nothing of when it yields or breaks. Our DFT code, VASP or ABINIT gives the forces and stresses, and our own scripts fit the constants to them. Outside our DFT code they also relax the atoms, and they correct VASP's stress for its cutoff."}, "notes": ["VASP strained the relaxed crystal, in MS2."], "caution": "Some of these results are doubtful; see the notes after them.", "structure": {"cell": {"a": 13.202, "b": 8.079, "c": 9.053, "beta": 131.66}, "sites": [["Ba", "4e", 0, 0.1418, 0.25], ["H", "8f", 0.0319, 0.2604, 0.8611], ["I", "8f", 0.1844, 0.464, 0.6945], ["O", "4e", 0, 0.8094, 0.25], ["O", "8f", 0.0841, 0.3461, 0.0899], ["O", "8f", 0.1474, 0.049, 0.633], ["O", "8f", 0.1846, 0.407, 0.5012]], "relaxed_in": "MS2", "starting_structure": "a measured one from the Crystallography Open Database"}, "values": {"bulk_modulus_in_GPa": null, "shear_modulus_in_GPa": null, "Young's_modulus_in_GPa": null}, "notes_on_the_results": {"notes": ["Stiffness: a strain of about 1% moves atoms by up to 0.29 Å, too far for the stresses to be taken as linear in it, so there are no reliable elastic constants. The crystal is very soft along that motion, or unstable. Atoms of the site O1 move furthest, one of them roughly along [101], under the strain ε₂ = +1%, ε₄ = −1.5% (x along a and y in the plane of a and b).", "A linear fit to the stresses all the same gives, in GPa, C₁₁ = 50.4, C₁₂ = 18.6, C₁₃ = 18.0, C₂₂ = 41.4, C₂₃ = 26.2, C₃₃ = 85.4, C₄₄ = 10.7, C₅₅ = 11.6, C₆₆ = −3.5, C₁₅ = 2.2, C₂₅ = −4.9, C₃₅ = 2.9, C₄₆ = 6.9 (atoms relaxed under strains of about 1%, x along a and y in the plane of a and b). By those the crystal would be mechanically unstable. These numbers may be far off, and don't count as results."]}, "run_times": {"this_calculation": ["The learned potential PET-OMat, finite-difference Hessian to precondition DFT's relaxation, 8 runs (24 atoms): 13 to 19 s each on 4 vCPUs (AMD EPYC), summing to 2.1 min.", "VASP, MS2 relaxation in a fixed cell for the elastic constants, 7 runs (24 atoms, 60 k-points): from 9.7 min (4 steps) to 74 min (21 steps) on 16 vCPUs (AMD EPYC), summing to 4.0 h.", "VASP, MS2 relaxation in a fixed cell for the elastic constants, unconverged (24 atoms, 60 k-points, 26 steps): 1.7 h on 16 vCPUs (AMD EPYC).", "VASP, MS2 single point for the elastic constants (24 atoms, 60 k-points): 5.5 min on 16 vCPUs (Intel Xeon).", "Together these used 93 vCPU-hours."]}}